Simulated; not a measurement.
{"formula": "ZnSb2F12", "space_group": "P-1", "property": "surface energy and band edges", "of": {"face": "(0 1 1)", "termination": "F, with F at 0.67 Å and F at 1.44 Å beneath it as cut"}, "method": {"name": "r²SCAN+rVV10 on a slab, with HSE06 for the band edges that are marked so", "program": "dft", "known_error": "In our tests on ten faces, ionisation energies were on average 0.4 eV off in HSE06 and 0.8 in r²SCAN, and up to 1.1 and 1.7 too low (MgO), and seven faces' affinities 0.3 and 0.4 eV off on average, and up to 0.9 and 1.2; the surface energy is untested."}, "notes": ["The band edges are the crystal's own, and leave out the face's states in the gap.", "Layers, chains or molecules can stay where the learned potential left them, with forces under the limit, so the outer atoms' moves are unsure.", "The cut isn't flat, but goes round some atoms.", "The cut breaks 4.8 Zn–F (2.02 Å) bonds per nm², for the two new faces together.", "The slab is bare and stoichiometric. A learned potential (PET-OMat) chose its cut and starting positions, from which r²SCAN+rVV10 relaxed it, with its middle held. A reconstruction may have been missed.", "The values leave out spin–orbit coupling.", "The remaining notes are on the crystal's structure and ground state.", "The gap of a halide in r²SCAN+rVV10 is typically 25 to 35% too narrow, by our tests."], "structure": {"cell": {"a": 4.925, "b": 5.368, "c": 8.499, "alpha": 74.48, "beta": 89.79, "gamma": 62.98}, "sites": [["Zn", "1a", 0, 0, 0], ["Sb", "2i", 0.2621, 0.5117, 0.7331], ["F", "2i", -0.0002, 0.7324, 0.8714], ["F", "2i", 0.036, 0.2588, 0.4489], ["F", "2i", 0.068, 0.2632, 0.8011], ["F", "2i", 0.4539, 0.7454, 0.7134], ["F", "2i", 0.4595, 0.7435, 0.061], ["F", "2i", 0.4606, 0.7447, 0.3698]], "relaxed_in": "r²SCAN+rVV10", "starting_structure": "a guess, made by putting other elements into another crystal's structure, and relaxing or resizing it with learned potentials", "slab": {"atoms": 75, "thickness_A": 23.0, "surface_cell": {"a": 4.92, "b": 8.75, "gamma": 74.0}}}, "values": {"surface_energy_J_per_m2": 0.36, "ionisation_energy_eV": 11.47, "electron_affinity_eV": 6.44, "ionisation_energy_hse06_eV": 12.68, "electron_affinity_hse06_eV": 6.11, "gap_at_face_eV": 4.38, "filled_surface_states_above_valence_top_eV": 0.65, "tensile_surface_stress_averaged_over_directions_N_per_m": 0.3, "outer_atoms_move_out_from_slab_middle_A": {"F": 0.12}}, "ground_state": {"method": "r²SCAN+rVV10", "program": "dft", "energy_above_hull_meV_per_atom": 0, "magnetic_order": "none"}, "notes_on_the_results": {"notes": ["Another cut of this face gives 0.3 J/m²."]}, "run_times": {"this_property": ["The learned potential PET-OMat, first guess at the structure, which DFT may not use (15 atoms): 10 s on 4 vCPUs (AMD EPYC).", "The learned potential PET-OMat, screening and relaxations of candidate slabs, 3 runs (at most 128 atoms): from 2.6 min (1 face) to 7.1 min (13 faces) on 16 vCPUs, summing to 14 min.", "r²SCAN+rVV10 relaxation in a fixed cell, 8 runs (cell with vacuum): from 14 s (30 atoms, 12 k-points, 4 steps) to 5.4 min (180 atoms, 4 k-points, 8 steps) on 16 vCPUs, summing to 13 min.", "r²SCAN+rVV10 single point, 13 runs: from 6 s (15 atoms, 90 k-points) to 2.4 min (180 atoms, 5 k-points, cell with vacuum) on 16 vCPUs (Intel Xeon), summing to 8.4 min.", "r²SCAN+rVV10 single point (15 atoms, 60 k-points): 26 s on 4 vCPUs (Intel Xeon).", "r²SCAN+rVV10 single point with band energies, 4 runs (cell with vacuum): from 48 s (45 atoms, 20 k-points, bands at 38 k-points) to 7.5 min (180 atoms, 5 k-points, bands at 14 k-points) on 16 vCPUs (Intel Xeon), summing to 11 min.", "r²SCAN+rVV10 single point with band energies, 2 runs (15 atoms, bands at 1 k-point): 18 s (32 k-points) and 20 s (48 k-points) on 4 vCPUs (Intel Xeon).", "HSE06 single point with band energies (15 atoms, 32 k-points, bands at 1 k-point): 14 s on 16 vCPUs (AMD EPYC).", "HSE06 single point, 3 runs (cell with vacuum): from 73 s to 1.8 min (both of those: 45 atoms, 6 k-points) on 16 vCPUs (Intel Xeon), summing to 4.3 min.", "Together these used 14 vCPU-hours.", "These runs were for 4 cuts of its faces together."]}}